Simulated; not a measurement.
{"formula": "Co2Se2ICl", "space_group": "Pmm2", "property": "electric field gradients and quadrupole couplings", "method": {"name": "r²SCAN+rVV10", "program": "dft", "known_error": "In our tests on 74 crystals, none a known magnet or with a U, 83 quadrupole couplings lay typically 10% from the measured ones, but small ones can be far off, and in four salts with nearly degenerate d orbitals Fe's Mössbauer splittings were mostly 1.6 to 3 times too large."}, "notes": ["The gradients are for atoms at rest. Vzz is the tensor's principal value of largest size. A coupling is the size of eQVzz/h, for the isotope's tabulated quadrupole moment Q (Stone, IAEA, INDC(NDS)-0833, 2021). A site's number counts its element's sites in the structure's order.", "Spin–orbit coupling is left out, which can move the gradients at and beside I. In our tests it moved some heavy elements' by next to nothing, and Bi's in Bi₂Se₃ by over half.", "The gradients are those of the magnetic state, whose order, uneven filling of the orbitals or slight distortion can give a site a gradient or an asymmetry that the structure's symmetry forbids. Where it makes a site's atoms differ, the largest is given. An NQR line leaves out the hyperfine field of that order, which would split it.", "The remaining notes are on the crystal's structure and ground state.", "Without a U, r²SCAN+rVV10 can turn an insulating oxide or halide with moments into a metal."], "caution": "Some of these results are doubtful; see the notes after them.", "structure": {"cell": {"a": 3.504, "b": 4.698, "c": 7.807}, "sites": [["Co", "1a", 0, 0, 0], ["Co", "1d", 0.5, 0.5, 0.2663], ["Se", "1b", 0, 0.5, 0.0653], ["Se", "1c", 0.5, 0, 0.2004], ["I", "1b", 0, 0.5, 0.5024], ["Cl", "1c", 0.5, 0, 0.8066]], "relaxed_in": "r²SCAN+rVV10", "starting_structure": "a calculated one, made by putting other elements into a structure from the Materials Project or the Crystallography Open Database and relaxing it with the learned potential PET-OMat"}, "values": {"sites": {"Co1": {"Vzz_1e21_V_per_m2": -2.17, "asymmetry": 0.94, "isotope": "59Co", "quadrupole_coupling_size_MHz": 22.1, "highest_NQR_line_MHz": 4.28}, "Co2": {"Vzz_1e21_V_per_m2": -3.76, "asymmetry": 0.37, "isotope": "59Co", "quadrupole_coupling_size_MHz": 38.2, "highest_NQR_line_MHz": 8.07}, "Se1": {"Vzz_1e21_V_per_m2": 8.88, "asymmetry": 0.7}, "Se2": {"Vzz_1e21_V_per_m2": -10.1, "asymmetry": 0.59}, "I": {"Vzz_1e21_V_per_m2": -39.8, "asymmetry": 0.04, "isotope": "127I", "quadrupole_coupling_size_MHz": 662, "highest_NQR_line_MHz": 199}, "Cl": {"Vzz_1e21_V_per_m2": -12.5, "asymmetry": 0.4, "Vzz_axis": "along b", "isotope": "35Cl", "quadrupole_coupling_size_MHz": 24.6, "highest_NQR_line_MHz": 12.6}}}, "ground_state": {"method": "r²SCAN+rVV10", "program": "dft", "energy_above_hull_meV_per_atom": 107, "magnetic_order": "antiferromagnetic", "kind_of_order_is_decided_in_this_method": false}, "notes_on_the_results": {"notes": ["By Löwdin's projections, Cl's p orbital along the axis of Vzz holds 1.95 electrons, and the two across it 1.75 each on average. These counts move charge from anions to cations, so they compare only between sites with like neighbours, and to about 0.03 electron. In our tests such counts followed large changes of a gradient, but not always those of about 10%.", "At Co1, Co2, Se1, Se2 and I, a coarser mesh of k-points may change the gradient by up to a quarter, or by 0.04 × 10²¹ V/m² where it is small.", "Where the asymmetry is near 1, Vzz's sign and axis say little.", "The remaining notes are on the crystal's structure and ground state.", "The magnetic order is undecided, since the lowest states are too close to rank with confidence. DFT often gives a metal weak moments that the real one lacks, so this one's may not be real."]}, "run_times": {"this_property": ["r²SCAN+rVV10 single point with electric field gradients, 2 runs (24 atoms, spin-polarised): 1.8 min (180 k-points) and 7.1 min (360 k-points) on 16 vCPUs.", "r²SCAN+rVV10 single point (24 atoms, 180 k-points, spin-polarised): 2.2 min on 16 vCPUs (AMD EPYC).", "Together these used 3.0 vCPU-hours."]}}